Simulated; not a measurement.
{"formula": "Au", "space_group": "Im-3m", "property": "relaxed structure and formation energy", "method": {"name": "r²SCAN", "program": "dft", "known_error": "On elements in our tests, it missed measured volumes by 1.5% on average."}, "notes": ["A learned potential took the relaxation's first steps, and DFT finished it. No distortion of lower symmetry was looked for, except any that an order of spins or orbitals brings, so the crystal may be unstable against one.", "The values with spin–orbit coupling rest on a further run, with no atom moved. All the others leave it out.", "The hull is built from a list of measured and predicted phases of these elements, in the same method. Most of those were relaxed by a learned potential and then loosely by DFT, which in a few left the potential's cell as it was.", "In our tests the cohesive energies of 22 transition metals missed by 0.4 eV per atom on average, and a compound carries its elements' errors in proportion.", "The states at the Fermi level are averaged over about 0.1 eV.", "The formation energy is relative to fcc Au."], "caution": "Some of these results are doubtful; see the notes after them.", "values": {"formation_energy_eV_per_atom": 0.02, "energy_above_hull_meV_per_atom": 20, "cohesive_energy_eV_per_atom": 3.4, "band_gap_eV": 0.0, "states_at_fermi_level_per_eV_per_atom": 0.27, "unenhanced_sommerfeld_coefficient_mJ_per_K2_per_mol_of_atoms": 0.63, "density_g_per_cm3": 18.56, "volume_Å3_per_atom": 17.62, "magnetic_order": "none", "formation_energy_with_spin_orbit_eV_per_atom": 0.021, "band_gap_with_spin_orbit_eV": 0.0, "states_at_fermi_level_with_spin_orbit_per_eV_per_atom": 0.28, "dimensions_of_bonding": 3, "is_polar": false, "nearest_neighbours_Å": {"Au–Au": 2.84}, "neighbours": {"Au": "14 Au (8 at 2.84 and 6 at 3.28 Å)"}}, "measured": ["Measured on Au (Fm-3m): Sommerfeld coefficient 0.729 mJ/(K²·mol of atoms) (low-temperature specific heat).", "Measured on Au (Fm-3m): Sommerfeld coefficient 0.729 mJ/(K²·mol of atoms) (critically evaluated literature value).", "Measured on Au (Fm-3m): Sommerfeld coefficient 0.725 mJ/(K²·mol of atoms) (low-temperature specific heat).", "Measured on Au (Fm-3m): band gap 0 eV (a metal, no gap).", "Measured on Au (Fm-3m): cohesive energy 88 kcal/mol (sublimation enthalpy).", "Measured on Au (fcc, Fm-3m): cohesive energy 87.3 kcal/mol, or 3.79 eV per atom (heat of sublimation).", "Measured on Au (Fm-3m): cohesive energy 3.82 eV per atom (heat of atomization).", "Measured on Au (native gold, Fm-3m): density 19.3 g/cm³.", "Measured on Au (Fm-3m): density 19.3 g/cm³ (pure).", "Measured on Au (fc cubic, Fm-3m): density 19.3 g/cm³ (293 K).", "Measured on Au (Fm-3m): volume 16.96 Å³/atom (diffraction).", "Measured on Au (Fm-3m): volume 16.88 Å³/atom (293 K, diffraction)."], "structure": {"cell": {"a": 3.278}, "sites": [["Au", "2a", 0, 0, 0]], "relaxed_in": "r²SCAN", "before_relaxation": {"source": "a calculated one from the Materials Cloud three-dimensional crystals database, as copied in the data set Massive Atomic Diversity", "space_group": "Im-3m", "cell": {"a": 3.233}, "sites": [["Au", "2a", 0, 0, 0]]}}, "notes_on_the_results": {"notes": ["In a separate calculation of its elastic constants at 0 K, a strain lowered the structure's energy, so it came out mechanically unstable. These values are for it undistorted.", "Another structure of this formula, one from the Materials Project in space group Fm-3m, lies 20 meV per atom below the crystal. That structure has a formation energy of −0.001 eV per atom and 17.6 Å³ per atom, and is listed with 2 atoms in its primitive cell. On its own mesh of k-points, that structure's gap is zero in r²SCAN.", "No lower state came from starting with parallel spins."]}, "run_times": {"relaxation_and_ground_state": ["r²SCAN single point, 3 runs (1 atom): from 2 s (8×8×8 k-mesh, spin-polarised) to 5 s (15×15×15 k-mesh, spin-polarised, light settings) on 4 vCPUs (Intel Xeon), summing to 9 s.", "r²SCAN relaxation, 2 runs (1 atom, 5 steps): 18 s (18×18×18 k-mesh) and 19 s (23×23×23 k-mesh) on 4 vCPUs (Intel Xeon).", "r²SCAN single point with band energies (1 atom, 14×14×14 k-mesh, bands at 376 k-points): 2 s on 4 vCPUs (AMD EPYC).", "r²SCAN single point with density of states (1 atom, 20×20×20 k-mesh): 3 s on 4 vCPUs (AMD EPYC).", "r²SCAN+SOC single point with density of states (1 atom, 20×20×20 k-mesh): 14 s on 4 vCPUs (Intel Xeon).", "Together these used 4.3 vCPU-minutes."]}}